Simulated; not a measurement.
{"formula": "Y2Ni4Ga3Ge", "space_group": "P-4m2", "property": "plasma frequency and Fermi velocity", "method": {"name": "r²SCAN", "program": "The DFT code and BoltzTraP2 26.3.1", "known_error": "In our tests on 28 metals, its plasma frequencies missed the measured ones by 13% in the median and were mostly too high, most of all in the magnets Fe and FeSn, at 1.7 and 2.6 times the measured."}, "notes": ["BoltzTraP2 interpolated the bands from 315 irreducible k-points. The sums over the Fermi surface are at 300 K, without spin–orbit coupling. The plasma frequency is Drude's, unscreened. All electrons are taken to have one mean free path λ, which isn't calculated. Correlations that make electrons heavier are left out.", "These are the figures of the magnetic order that is given, and can change much with that order."], "caution": "The crystal's structure or ground state is in some doubt; see the notes after the results.", "values": {"plasma_frequency_eV": 4.54, "rms_fermi_velocity_1e5_m_per_s": 5.0, "resistivity_times_mean_free_path_1e-16_ohm_m2": 12.4, "lowest_plasma_frequency_eV": 3.67, "highest_plasma_frequency_eV": 4.92, "resistivity_times_mean_free_path_along_best_axis_1e-16_ohm_m2": 10.4, "resistivity_times_mean_free_path_along_worst_axis_1e-16_ohm_m2": 20.3, "spin_polarisation_of_current_percent": 13}, "structure": {"cell": {"a": 4.059, "c": 9.677}, "sites": [["Y", "2g", 0, 0.5, 0.2502], ["Ni", "1a", 0, 0, 0], ["Ni", "1b", 0.5, 0.5, 0], ["Ni", "2g", 0, 0.5, 0.6289], ["Ga", "1c", 0.5, 0.5, 0.5], ["Ga", "2g", 0, 0.5, 0.8718], ["Ge", "1d", 0, 0, 0.5]], "relaxed_in": "r²SCAN", "starting_structure": "a calculated one from the Alexandria database"}, "ground_state": {"method": "r²SCAN", "program": "dft", "energy_above_hull_meV_per_atom": 35, "magnetic_order": "ferromagnetic", "kind_of_order_is_decided_in_this_method": false}, "notes_on_the_results": {"notes": ["The plasma frequency is 4.92 eV in the ab plane and 3.67 along c, with a root mean square of 4.54.", "The resistivity times λ is 10.4 × 10⁻¹⁶ Ω m² in the ab plane and 20.3 along c, with a harmonic mean of 12.4.", "The mean plasma frequency is 3.42 eV for the majority spin and 2.99 eV for the minority spin, which add in squares. In these sums the two spins have 0.26 and 0.24 states per eV and atom, with root-mean-square velocities of 5.23 and 4.75 × 10⁵ m/s. With one relaxation time, the current's spin polarisation is 13%, in favour of the majority spin.", "The remaining notes are on the crystal's structure and ground state.", "The magnetic order is undecided, since the lowest states are too close to rank with confidence. DFT often gives a metal weak moments that the real one lacks, so this one's may not be real."]}, "run_times": {"this_property": ["r²SCAN single point with band energies, 5 runs (10 atoms, 576 k-points, spin-polarised): from 23 s (bands at 56 k-points) to 76 s (bands at 320 k-points) on 16 vCPUs (AMD EPYC), summing to 3.6 min.", "BoltzTraP2, band interpolation and Boltzmann transport, 3 runs (10 atoms, 17 bands): from 7 s (56 irreducible k-points) to 10 s (135 irreducible k-points) on 4 vCPUs (AMD EPYC), summing to 26 s.", "Together these used 59 vCPU-minutes."]}}